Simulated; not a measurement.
{"material": "amorphous Ge₁₆As₉Si₇Se₆₈", "nominal_atomic_percent": {"As": 9.0, "Ge": 16.0, "Se": 68.0, "Si": 7.0}, "how_its_cells_were_made": "A learned potential (a NEP) cooled 6 melts of about 100 atoms (starting temperature 1200 K) at 0.7 K/ps, under 0.3 GPa, and another, PET-MAD, annealed them. VASP, in r²SCAN+rVV10 without spin, then relaxed each glass's atoms and volume at 0 K. The melts were cooled under a load, which was chosen to bring six trial glasses near their measured densities. So fast a quench leaves more disorder than a real glass has, and the composition may really crystallise or unmix.", "cells": 6, "density": {"method": "The volume that VASP's r²SCAN+rVV10 gave after the learned potential's quench.", "known_error": "It was about 4% under the measured density in 32 chalcogenide glasses and films.", "g_per_cm3": 3.98}, "thermal_conductivity": {"method": "Calculated by the harmonic theory of Allen and Feldman, in r²SCAN+rVV10 without spin, by our plane-wave PAW DFT code. That relaxed each cell's atoms again at its volume, to 0.003 eV/Å, and found its force constants by perturbation theory, at 300 eV and Γ. They were interpolated to 4×4×4 wavevectors, with the long-ranged forces of the Born charges. A mode's diffusivity sums its couplings to the others by the heat flux, and we gave that sum's delta function a Gaussian's standard deviation of 0.4 to 0.43 meV, which is four spacings of the lower half of the modes. The modes have Bose–Einstein statistics, and the structure is frozen at every temperature. Anharmonicity, the long free paths of sound waves, any electrons' heat and a film's interfaces are left out.", "known_error": "It usually reads low, and it failed its check on changes. For about 35 chalcogenide glasses and films at room temperature, it gave a median of about 0.75 of the measured value, and 0.6 to 1.15 for eight in ten. Most bulk selenides read about 0.7, as did Ge₂Sb₂Te₅, the best-measured film, while one laboratory's films and two Te-rich glasses mostly read high. It followed the changes among bulk Ge–Ga–Se glasses, but among like tellurides it did worse than assuming none. Other temperatures are unchecked, and many such glasses soften or crystallise below 600 K.", "numerical_tests": "In tests on about ten chalcogenide cells, another k-point moved the value at 300 K by up to 4%, and the recommended 500 eV by about 1% at most. Leaving out the Born charges' forces lowered it by 2 to 6%. VASP's force constants, with our own sum, gave 7% more in one cell. Twice the atoms moved GeSe₂'s by −1 ± 3%.", "cautions": ["Some of these results are doubtful; see the notes after them."], "at_300_k_w_per_m_k": 0.135, "its_standard_error_over_the_cells": 0.002, "by_cell_at_300_k_w_per_m_k": {"1": 0.135, "2": 0.135, "3": 0.137, "4": 0.125, "5": 0.137, "6": 0.144}, "thermal_diffusivity_at_300_k_mm2_per_s": 0.108, "by_temperature_w_per_m_k": {"100 K": 0.121, "150 K": 0.129, "200 K": 0.133, "250 K": 0.134, "300 K": 0.135, "400 K": 0.137, "500 K": 0.137, "600 K": 0.137}, "notes_on_the_results": {"cautions": ["In cell 3, some interpolated modes away from Γ are imaginary, and are left out."]}}, "minimum_thermal_conductivity": {"method": "Cahill and Pohl's formula, for comparison, with the speeds of sound from Voigt's averages of VASP's r²SCAN+rVV10 elastic constants. For those a learned potential proposed how the ions follow a strain.", "known_error": "It reads high. For about 35 chalcogenides, the value at 300 K was a median 1.3 times the measured one, and 1.1 to 2.1 for eight in ten. Such cells' Young's moduli average about 14% under the measured ones, so the speeds are probably a little low.", "longitudinal_and_transverse_speeds_km_per_s": [2.09, 1.16], "at_300_k_w_per_m_k": 0.25, "at_high_temperature_w_per_m_k": 0.25}, "thermodynamics": {"method": "Our harmonic sums over the same r²SCAN+rVV10 modes of our DFT code, at constant volume.", "known_error": "They weren't checked against measurements. They leave out anharmonicity, expansion, the glass transition and the configurational entropy.", "heat_capacity_j_per_g_k": {"100 K": 0.218, "150 K": 0.265, "200 K": 0.291, "250 K": 0.305, "300 K": 0.314, "400 K": 0.323, "500 K": 0.328, "600 K": 0.331}, "vibrational_entropy_at_300_k_j_per_k_and_mole_of_atoms": 39.2, "zero_point_energy_mev_per_atom": 30.6}, "vibrations": {"method": "Our sums over the same harmonic r²SCAN+rVV10 modes and Allen–Feldman diffusivities of our DFT code, with the cells pooled. A participation ratio is 1 where all atoms share a mode's energy equally.", "known_error": "They weren't checked against measurements. In four cells of various glasses, VASP's wavenumbers agreed within about 5 cm⁻¹ (root mean square). So small a cell describes the lowest band poorly, and overstates a localised mode's participation ratio.", "columns": ["per cent of the modes", "their mean diffusivity in mm²/s", "per cent of the conductivity at 300 K", "their mean participation ratio at Γ", "per cent of the infrared intensity at Γ, by the Born charges of every cell"], "by_wavenumber_per_cm": {"0 to 50": [15.4, 0.298, 45.2, 0.43, 0.6], "50 to 100": [23.8, 0.151, 35.3, 0.42, 3.0], "100 to 150": [16.1, 0.073, 11.4, 0.34, 3.8], "150 to 200": [6.0, 0.013, 0.7, 0.11, 3.1], "200 to 250": [12.6, 0.016, 1.8, 0.1, 21.3], "250 to 300": [15.6, 0.032, 4.3, 0.14, 28.6], "300 to 350": [3.8, 0.016, 0.5, 0.09, 5.0], "350 to 400": [1.2, 0.017, 0.2, 0.03, 7.9], "400 to 450": [3.9, 0.018, 0.5, 0.03, 21.1], "450 to 500": [1.6, 0.004, 0.0, 0.03, 5.7]}}, "dielectric_response": {"method": "Perturbation theory in r²SCAN+rVV10 by our DFT code, on one shifted k-point, with the ions' part from the harmonic modes at Γ. One soft mode can dominate that part in a cell, so these are medians over every cell.", "known_error": "These weren't checked against measurements, and defect levels in a quenched cell's gap can inflate them. In 99 chalcogenide cells the electronic constant was a median 6% above that of a method in VASP, and the static one 9%.", "electronic_dielectric_constant": 6.02, "static_dielectric_constant": 7.84, "mean_born_charges_e": {"As": 1.44, "Ge": 2.34, "Se": -0.98, "Si": 2.34}}, "run_times": ["r²SCAN+rVV10 relaxation, perturbation theory with a field and Allen–Feldman sums in our DFT code, 6 runs (98 to 102 atoms): 924 to 2,805 s each on 16 vCPUs (AMD EPYC)."]}